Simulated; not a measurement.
{"formula": "RbSnO(AsO4)", "space_group": "Pna2_1", "property": "refractive index and optical absorption", "method": {"name": "r²SCAN by independent particles, moved to HSE06's gap, without excitons, local fields, phonons or spin–orbit coupling", "program": "dft", "known_error": "In our tests on 54 crystals with direct gaps over 1.2 eV, it missed the refractive index measured below the gap by 3% on average, while Abbe numbers were about a quarter too high, and absorption near the edge was often only half the measured."}, "notes": ["The remaining notes are on the crystal's structure and ground state.", "The gap in r²SCAN is typically 20 to 30% too narrow, by our tests."], "structure": {"cell": {"a": 13.639, "b": 6.812, "c": 10.98}, "sites": [["Rb", "4a", 0.1116, 0.1889, 0], ["Rb", "4a", 0.122, 0.7788, 0.2544], ["Sn", "4a", 0.1257, 0.4996, 0.5629], ["Sn", "4a", 0.2492, 0.7541, 0.8122], ["As", "4a", 0.0019, 0.6674, 0.8142], ["As", "4a", 0.1764, 0.0029, 0.5609], ["O", "4a", 0.0114, 0.4887, 0.4329], ["O", "4a", 0.0127, 0.5241, 0.6885], ["O", "4a", 0.0974, 0.1897, 0.2908], ["O", "4a", 0.0987, 0.8169, 0.8367], ["O", "4a", 0.103, 0.1964, 0.5895], ["O", "4a", 0.1034, 0.8079, 0.5325], ["O", "4a", 0.222, 0.4689, 0.4284], ["O", "4a", 0.2293, 0.5475, 0.6863], ["O", "4a", 0.2444, 0.467, 0.1768], ["O", "4a", 0.248, 0.5307, 0.9399]], "relaxed_in": "r²SCAN", "starting_structure": "a calculated one from the Materials Project"}, "values": {"refractive_index_at_long_wavelengths": 1.7, "electronic_permittivity": 2.9, "refractive_index_at_589_nm": 1.72, "birefringence_at_long_wavelengths": 0.002, "birefringence_at_589_nm": 0.001, "abbe_number": 45, "onset_of_direct_absorption_at_1_per_μm_eV": 4.84, "onset_above_band_gap_eV": 0.63, "onset_of_direct_absorption_at_10_per_μm_eV": 5.79, "direct_absorption_at_589_nm_per_μm": 0, "efficiency_of_an_ideal_solar_cell_0.5_μm_thick_by_direct_absorption_percent": 0.0}, "ground_state": {"method": "r²SCAN", "program": "dft", "energy_above_hull_meV_per_atom": 0, "magnetic_order": "none"}, "notes_on_the_results": {"notes": ["Every transition is moved up by 1.11 eV, which makes the least direct gap 4.21 eV, as in HSE06. That is also its band gap.", "The transition across r²SCAN's least direct gap, at Γ, is forbidden or nearly so: its Kane energy 2|p|²/m is under 0.01 eV. The first transition at that point whose mean Kane energy is 1 eV or more lies 1.24 eV higher.", "Direct absorption that is under 1 per μm, but can still matter in a thick piece, begins at the least direct gap of 4.21 eV.", "Some polarisation reaches 1 per μm at 4.68 eV, and at 4.92 eV all of them do, a spread of 0.24 eV. By axis, it is first reached at 4.85 eV along a, 4.92 eV along b and 4.68 eV along c.", "Up to 11 eV, the mean ε₂, smoothed by 0.1 eV, has a peak of 2.0 at 8.7 eV.", "The onsets share the error of HSE06's gap. In our tests on crystals other than halides to which it gave 4 to 6 eV, HSE06 missed 14 measured band gaps by 0.4 eV on average, nearly always too narrow, and 28 edges of absorption by as much, either way."]}, "run_times": {"this_property": ["HSE06 single point with band energies (64 atoms, 4 k-points, bands at 6 k-points): 50 s on 32 vCPUs (AMD EPYC).", "r²SCAN single point with independent-particle optics (64 atoms, 16 k-points, 480 bands, k·p interpolation between the k-points): 3.5 min on 16 vCPUs (Intel Xeon).", "r²SCAN single point with independent-particle optics (64 atoms, 16 k-points, 1 k-point for the optics, 104 empty bands): 97 s on 16 vCPUs (Intel Xeon).", "Together these used 1.8 vCPU-hours."]}}